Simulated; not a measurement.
{"formula": "CeYbSe3", "space_group": "Cmcm", "property": "Bader charges", "method": {"name": "r²SCAN+rVV10, with Bader's analysis of the density", "program": "our DFT code", "known_error": "In our tests on over 100 crystals, our DFT code's and VASP's mean charges of an element differed by 0.01 e in the median, and by about 0.3 e at most, in perchlorates, where our DFT code's match a calculation with all the electrons."}, "notes": ["A Bader charge is not an oxidation state: in a salt it's usually smaller, and in an alloy it also counts how the atoms share the space.", "Our own script averages the atoms' charges, and gives any maximum of the density on a bond between two like atoms of a non-metal or metalloid to those atoms.", "Electrons between the atoms, as in an electride, count as an atom's unless the density has a maximum there.", "The values leave out spin–orbit coupling.", "The remaining notes are on the crystal's structure and ground state.", "r²SCAN leaves the 4f electron of trivalent Ce at the Fermi level, which can make an insulator a metal. A partly filled 4f shell has several states in r²SCAN, and a calculation can end in one that is up to 0.1 eV per atom above the lowest. r²SCAN binds trivalent Yb too weakly, by about 0.6 eV for each Yb atom beyond its usual error, and divalent YbCl₂ by 0.4, in our tests against measurement. It also puts Yb's filled 4f levels too high, which narrows the gap of a compound of divalent Yb or closes it.", "r²SCAN+rVV10 can give a metal moments that are too large, or that the real one lacks, and can choose the wrong order."], "caution": "The crystal's structure or ground state is in some doubt; see the notes after the results.", "values": {"mean_charges_e": {"Ce": 1.85, "Yb": 1.71, "Se": -1.19}, "mean_basin_volumes_Å3": {"Ce": 20.4, "Yb": 15.3, "Se": 31.7}}, "structure": {"cell": {"a": 4.026, "b": 13.192, "c": 9.843}, "sites": [["Ce", "4c", 0, 0.2508, 0.25], ["Yb", "4a", 0, 0, 0], ["Se", "4c", 0, 0.9083, 0.25], ["Se", "8f", 0, 0.3548, 0.5666]], "relaxed_in": "r²SCAN+rVV10", "starting_structure": "a measured one from the Crystallography Open Database"}, "ground_state": {"method": "r²SCAN+rVV10", "program": "our DFT code", "energy_above_hull_meV_per_atom": 11, "magnetic_order": "antiferromagnetic"}, "notes_on_the_results": {"notes": ["The remaining notes are on the crystal's structure and ground state.", "One compound that might be among its lowest competing phases, Ce₄Yb₁₁Se₂₂ (from the Materials Project, space group C2/m, with 37 atoms in its primitive cell), went uncalculated, so the energy above the hull may be too low.", "In its magnetic order, a distortion strains the crystal by up to 0.2% and shifts atoms by up to 0.02 Å, which is averaged out in the structure that is given.", "With an open 4f shell on Yb, the crystal may really have a gap: in our tests r²SCAN left none in NaYbS₂, to which HSE06 gave 2.2 eV.", "A further run with spin–orbit coupling ended with markedly other moments than the ground state's, which may or may not be the coupling's doing."]}, "run_times": {"this_property": ["Our DFT code, r²SCAN+rVV10 single point with Bader charges, with its SCF unconverged (20 atoms, 200 k-points, spin-polarised): 10 min on 16 vCPUs (AMD EPYC).", "Our DFT code, r²SCAN+rVV10 single point with Bader charges (20 atoms, 200 k-points, spin-polarised): 47 min on 32 vCPUs (AMD EPYC).", "Together these used 28 vCPU-hours."]}}